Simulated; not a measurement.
{"formula": "La8RuPd2C", "space_group": "P2/m", "property": "relaxed structure and formation energy", "method": {"name": "r²SCAN", "program": "dft", "known_error": "On alloys and other crystals with few anions or none in our tests, it missed measured formation enthalpies by 0.05 eV per atom and volumes by 1.5% on average. Its competing phases and elements may have used any of our builds. Put on one zero, their energies agreed within 0.13 meV per atom in nine of ten, but about one magnetic run in fifty ended in another state."}, "notes": ["A learned potential took the relaxation's first steps, and DFT finished it. No distortion of lower symmetry was looked for, except any that an order of spins or orbitals brings, so the crystal may be unstable against one.", "The hull is built from a list of measured and predicted phases of these elements, in the same method. Most of those were relaxed by a learned potential and then loosely by DFT, which in a few left the potential's cell as it was.", "In our tests the cohesive energies of 22 transition metals missed by 0.4 eV per atom on average, and a compound carries its elements' errors in proportion.", "The states at the Fermi level are averaged over about 0.1 eV.", "A label such as La1 counts that element's sites, in the structure's order.", "Our list of phases has no other structure of this formula, so none was compared."], "structure": {"cell": {"a": 6.789, "b": 8.294, "c": 6.823, "beta": 91.46}, "sites": [["La", "2m", 0.2616, 0, 0.3321], ["La", "2n", 0.2508, 0.5, 0.3008], ["La", "4o", 0.2083, 0.2654, 0.8416], ["Ru", "1a", 0, 0, 0], ["Pd", "2l", 0.5, 0.2582, 0.5], ["C", "1b", 0, 0.5, 0]], "relaxed_in": "r²SCAN", "before_relaxation": {"source": "a calculated one from the Alexandria database", "space_group": "P2/m", "cell": {"a": 6.769, "b": 8.289, "c": 6.831, "beta": 90.85}, "sites": [["La", "2m", 0.2541, 0, 0.3352], ["La", "2n", 0.2385, 0.5, 0.3068], ["La", "4o", 0.2155, 0.2672, 0.8466], ["Ru", "1a", 0, 0, 0], ["Pd", "2l", 0.5, 0.2594, 0.5], ["C", "1b", 0, 0.5, 0]]}}, "values": {"formation_energy_eV_per_atom": -0.346, "energy_above_hull_meV_per_atom": 93, "cohesive_energy_eV_per_atom": 4.81, "band_gap_eV": 0.0, "states_at_fermi_level_per_eV_per_atom": 0.9, "unenhanced_sommerfeld_coefficient_mJ_per_K2_per_mol_of_atoms": 2.12, "density_g_per_cm3": 6.21, "volume_Å3_per_atom": 32.01, "magnetic_order": "none", "dimensions_of_bonding": 3, "is_polar": false, "nearest_neighbours_Å": {"La–C": 2.63, "La–Ru": 2.84, "La–Pd": 2.9}, "neighbours": {"La1": "1 Ru at 2.84 Å, 2 Pd at 2.90 Å and 10 La at 3.92 to 4.28 Å", "La2": "1 C at 2.63 Å, 2 Pd at 2.94 Å and 4 La (2 at 3.69 and 2 at 3.78 Å)", "La3": "1 C at 2.65 Å, 1 Ru at 2.84 Å, 1 Pd at 3.10 Å and 9 La at 3.60 to 4.29 Å", "Ru": "6 La at 2.84 Å [octahedron, angles 79 to 101°]", "Pd": "6 La (2 at 2.90, 2 at 2.94 and 2 at 3.10 Å) [octahedron, angles 85 to 94°]", "C": "6 La (2 at 2.63 and 4 at 2.65 Å) [CLa₆ octahedron, angles 86 to 94°]"}, "lowest_mixture_of_other_formulas": [{"formula": "La4Ru", "space_group": "I4_1/amd", "share_of_atoms": 0.417, "formation_energy_eV_per_atom": -0.244, "structure_is_from": "Alexandria"}, {"formula": "LaPd", "space_group": "Cmcm", "share_of_atoms": 0.333, "formation_energy_eV_per_atom": -0.844, "structure_is_from": "the Materials Project"}, {"formula": "La2C", "space_group": "R-3m", "share_of_atoms": 0.25, "formation_energy_eV_per_atom": -0.223, "structure_is_by_analogy": true}], "energy_above_that_mixture_meV_per_atom": 93}, "notes_on_the_results": {"notes": ["The formation energy is relative to double hcp La, hcp Ru, fcc Pd (ferromagnetic in r²SCAN, unlike the real metal; the moments lower that metal by about 10 meV per Pd atom) and graphite.", "No lower state came from starting with parallel or opposed spins. The first, coarse run had moments, which died in the relaxation."]}, "run_times": {"relaxation_and_ground_state": ["The learned potential PET-MAD, first guess at the structure, which DFT may not use (12 atoms): 11 s on 4 vCPUs (AMD EPYC).", "r²SCAN single point, 2 runs (12 atoms): 42 s (90 k-points, light settings) and 2.1 min (36 k-points, spin-polarised) on 4 vCPUs (Intel Xeon).", "r²SCAN single point, 12 runs (12 atoms): from 11 s to 54 s (both of those: 90 k-points, spin-polarised, light settings) on 16 vCPUs, summing to 5.5 min.", "r²SCAN relaxation (12 atoms, 96 k-points, spin-polarised, 7 steps): 2.4 min on 16 vCPUs (Intel Xeon).", "r²SCAN single point with band energies (12 atoms, 120 k-points, bands at 211 k-points): 43 s on 16 vCPUs (Intel Xeon).", "Together these used 2.5 vCPU-hours."]}}